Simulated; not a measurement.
{"material": "HfO2 with Si on 3.12% of the cation sites, stress-free", "series": ["Fluorite oxides with 1 Si on cation sites, in a cell of 32 formula units, stress-free: the host changes", "HfO2 with 1 X on cation sites, in a cell of 32 formula units, stress-free: the element X changes", "HfO2 with n Si on cation sites, in a cell of 32 formula units, stress-free: the number n changes"], "method": "Plane-wave PAW DFT in our DFT code, with static nuclei, in a neutral periodic cell of 32 formula units, Hf31SiO64. Structures were searched with the learned potential PET-MAD, which also proposed the steps, and relaxed on r²SCAN+rVV10's forces at the k-point (¼, ¼, ¼). Values in r²SCAN, PBEsol and LDA are each relaxed again in that functional, on its own lattice, and HSE06's are single points on the r²SCAN+rVV10 structures. Energies, gaps and charges are taken on four k-points that include Γ, after a search for lower electronic states, which also tries spin in the main method, and in the others if the gap is narrow. A gap is between the last filled and the first empty level there, a defect's included. The smooth cutoff is centred at 570 eV, or 510 eV in HSE06. The cell's edges are free and its angles held. The polar phase's long axis is a, its polar and spacer layers alternate along b, and its polar axis is c. Space groups are those of the pure oxides. The starting state was tested for a plateau by relaxing its atoms further, towards 0.001 eV/Å, and then its cell if they moved, and any fall of over 0.5 meV per formula unit was kept. The reversed states and any minimum on a route weren't tested so. The cations are in one fixed quasi-random arrangement. Coordinations are Hoppe's effective ones, with their weighted bond lengths. The dopants' and vacancies' sites aren't searched again in the reversed state, so it can differ in energy. Uniform reversal is a climbing elastic band on which the rows of anions along c are held in step, as is the ions' net shift along a and b. The atoms are otherwise free. A barrier is its top over the starting state. That top wasn't tested for a second unstable direction, so a lower way may lie beside it. The polarisation is half the charge that a reversal moves along c, by Berry phases. Those phases, and the images' and the reversed state's energies, are at (¼, ¼, ¼). The steepest slope is the field along c at which the band's own path would run downhill throughout. Nothing is relaxed in a field, so it only estimates the intrinsic coercive field. Real films switch by nuclei and moving walls, at lower fields. The free path holds no atoms, and its barrier depends on the cell's size. It was searched with PET-MAD, on which its way between the saddles rests. The other methods have only the saddle that is highest in the main one.", "known_errors": ["The checks against measurements give mean differences, for r²SCAN+rVV10 unless another method is named. Our marks were set beforehand. A value's is in brackets, and changes between compositions or stresses have to be within 50% of their size, with 80% going the right way.", "The polarisation by the tetragonal route, against spontaneous ones inferred from Y-doped HfO2 films: 12% off on 3 values (mark 20%). This met our marks.", "That polarisation, against √3 times the remanent one of (111) HfO2 films with Ce, Y or Zr: 2.1 times as large on 5 values (mark 20%); the changes are 46% off; 2 of 2 go the right way. This missed our marks. A remanent value counts only the part of a film that is polar and switches.", "The steepest slope of a uniform reversal's energy against its polarisation, on the route where it's least, against the coercive fields along c of (111) HfO2 films with Ce, Y or Zr: 7.7 times as large on 5 values (mark 50%). This missed our marks. Films switch by nuclei and moving walls.", "Barriers have no measured values. Other dopants weren't checked, nor the effects of vacancies or strain.", "VASP's r²SCAN+rVV10 differs by 4% on 22 barriers (of 74 meV per formula unit on average).", "In undoped crystals, on 24 barriers (of 106 meV per formula unit on average), the differences from the RPA are 5% for r²SCAN+rVV10, 7% for r²SCAN, 5% for PBEsol, 9% for LDA and 12% for HSE06.", "The free path is searched twice, the second time harder, and the lower sound one is kept. ", "Our DFT code warns that the Berry phases' mesh is coarse, but 2×2×4 k-points changed 15 polarisations by 0.3% at most.", "Another quasi-random arrangement of the dopants changed 48 uniform barriers by 11% on average, and 37 meV per formula unit at most."], "starting_state": {"r²SCAN+rVV10": {"a_b_c_A": [5.245, 5.002, 5.031], "volume_per_cation_site_A3": 33.0, "by_element": {"Si": {"coordination": 5.3, "bond_A": 1.816, "bader_charge_e": 3.29}, "Hf": {"coordination": 6.6, "bond_A": 2.125, "bader_charge_e": 2.73}, "O": {"coordination": 3.3, "bond_A": 2.106, "bader_charge_e": -1.37}}, "mean_anion_shifts_from_fluorite_A": {"tetragonal_along_a": 0.372, "polar_along_c": 0.261, "antipolar_along_c": 0.279}}, "gap_eV": {"r²SCAN+rVV10": 4.9, "HSE06": 6.07}}, "uniform_reversal": {"by the tetragonal structure": {"motion": "The threefold oxygens go back through their fluorite sites, and the same layers end polar.", "barrier_meV_per_formula_unit": {"r²SCAN+rVV10": 37.8, "PBEsol": 40.2, "LDA": 42.2, "HSE06": 32.4}, "polarisation_uC_per_cm2": {"r²SCAN+rVV10": 48.9, "r²SCAN": 46.4, "PBEsol": 49.4, "LDA": 52.3}, "steepest_slope_as_a_field_there_and_back_MV_per_cm": {"r²SCAN+rVV10": [11.5, 11.3], "PBEsol": [12.8, 12.7], "LDA": [13.9, 13.8]}, "reversed_state's_energy_meV_per_formula_unit": {"r²SCAN+rVV10": 0.2, "r²SCAN": 0.2, "PBEsol": 0.2, "LDA": 0.2}, "no_field": "In r²SCAN the band takes another way, or is too irregular for one.", "r²SCAN+rVV10": {"tetragonal_minimum": "yes", "anions'_mean_travel_against_the_cations_A": 0.521, "effective_charge_of_an_anion_over_that_travel_e": -1.93, "images": {"charge_switched_uC_per_cm2": [0.0, 6.0, 12.6, 19.8, 27.5, 48.9, 61.1, 70.2, 77.7, 85.0, 91.7, 97.7], "energy_meV_per_formula_unit": [0.0, 7.3, 22.2, 32.6, 37.8, 33.4, 28.1, 33.5, 38.0, 32.9, 22.4, 7.5, 0.2], "largest_force_left_eV_per_A": 0.03}}, "top": {"r²SCAN+rVV10": {"a_b_c_A": [5.216, 5.042, 5.043], "volume_per_cation_site_A3": 33.16, "by_element": {"Si": {"coordination": 4.0, "bond_A": 1.684, "bader_charge_e": 3.3}, "Hf": {"coordination": 6.3, "bond_A": 2.117, "bader_charge_e": 2.74}, "O": {"coordination": 3.0, "bond_A": 2.089, "bader_charge_e": -1.38}}, "mean_anion_shifts_from_fluorite_A": {"tetragonal_along_a": 0.321, "polar_along_c": -0.107, "antipolar_along_c": -0.087}}, "gap_eV": {"r²SCAN+rVV10": 5.19, "HSE06": 6.38}}}, "with the layers changing roles": {"motion": "The spacer layers turn polar as the polar ones turn into spacers. Halfway is the Pbcn structure, or the tetragonal one where the antipolar shift vanishes.", "barrier_meV_per_formula_unit": {"r²SCAN+rVV10": 63.4, "r²SCAN": 39.9, "PBEsol": 62.7, "LDA": 102.5, "HSE06": 28.8}, "HSE06_along_the_band": {"about": "The r²SCAN+rVV10 top is image 8, where the start is 0. HSE06 was run on each inner image whose r²SCAN+rVV10 energy over the start is positive and exceeds 80% of HSE06's at that top, and its highest counts as its top. Its own path wasn't relaxed.", "energy_by_image_meV_per_formula_unit": {"2": 21.7, "3": 28.8, "4": 24.8, "5": 1.1, "6": -14.9, "7": 0.9, "8": 24.9, "9": 28.8, "10": 21.6}}, "another_way": "In r²SCAN+rVV10 this band keeps an antipolar shift halfway, as the Pbcn structure does. A second band to the same state, begun by the tetragonal structure, has a barrier of 54.0 meV per formula unit. So this route's other values aren't for the lowest way to that state.", "polarisation_uC_per_cm2": {"r²SCAN+rVV10": 48.9, "r²SCAN": 46.4, "PBEsol": 49.4, "LDA": 52.3}, "steepest_slope_as_a_field_there_and_back_MV_per_cm": {"r²SCAN+rVV10": [13.4, 13.4], "r²SCAN": [14.0, 14.0], "PBEsol": [13.0, 13.0], "LDA": [18.2, 18.2]}, "reversed_state's_energy_meV_per_formula_unit": {"r²SCAN+rVV10": 0.1, "r²SCAN": 0.1, "PBEsol": 0.1, "LDA": 0.1}, "antipolar_shift_near_halfway_A": {"r²SCAN+rVV10": 0.39, "r²SCAN": 0.39, "PBEsol": 0.39, "LDA": 0.38}, "r²SCAN+rVV10": {"anions'_mean_travel_against_the_cations_A": 0.521, "effective_charge_of_an_anion_over_that_travel_e": -1.93, "images": {"charge_switched_uC_per_cm2": [0.0, 10.1, 20.3, 28.7, 34.7, 43.8, 48.8, 53.8, 63.0, 69.0, 77.4, 87.6, 97.7], "energy_meV_per_formula_unit": [0.0, 13.8, 41.6, 59.2, 63.5, 53.5, 46.1, 53.4, 63.6, 59.2, 41.7, 13.9, 0.1], "largest_force_left_eV_per_A": 0.03}}, "top": {"r²SCAN+rVV10": {"a_b_c_A": [5.496, 4.967, 5.1], "volume_per_cation_site_A3": 34.8, "by_element": {"Si": {"coordination": 5.7, "bond_A": 1.825, "bader_charge_e": 3.31}, "Hf": {"coordination": 5.8, "bond_A": 2.084, "bader_charge_e": 2.74}, "O": {"coordination": 2.9, "bond_A": 2.069, "bader_charge_e": -1.38}}, "mean_anion_shifts_from_fluorite_A": {"tetragonal_along_a": 0.487, "polar_along_c": -0.085, "antipolar_along_c": 0.317}}, "gap_eV": {"r²SCAN+rVV10": 5.38, "HSE06": 6.55}}}, "across the cation planes": {"motion": "The threefold oxygens go on through a plane of cations, by the Pbcm structure. That moves charge the opposite way to the other two routes.", "barrier_meV_per_formula_unit": {"r²SCAN+rVV10": 180.1, "r²SCAN": 192.7, "PBEsol": 176.6, "LDA": 170.1, "HSE06": 209.4}, "polarisation_uC_per_cm2": {"r²SCAN+rVV10": 73.3, "r²SCAN": 74.9, "PBEsol": 72.9, "LDA": 72.1}, "steepest_slope_as_a_field_there_and_back_MV_per_cm": {"r²SCAN+rVV10": [19.8, 19.7], "r²SCAN": [20.4, 20.4], "PBEsol": [19.8, 20.0], "LDA": [20.8, 20.5]}, "reversed_state's_energy_meV_per_formula_unit": {"r²SCAN+rVV10": 0.1, "r²SCAN": 0.1, "PBEsol": 0.1, "LDA": 0.1}, "r²SCAN+rVV10": {"anions'_mean_travel_against_the_cations_A": 0.737, "effective_charge_of_an_anion_over_that_travel_e": -2.05, "images": {"charge_switched_uC_per_cm2": [0.0, 8.0, 20.3, 35.4, 53.8, 73.2, 92.7, 111.1, 126.0, 138.5, 146.6], "energy_meV_per_formula_unit": [0.0, 10.1, 52.6, 107.9, 158.4, 180.1, 158.4, 108.2, 53.8, 10.5, 0.1], "largest_force_left_eV_per_A": 0.04}}, "top": {"r²SCAN+rVV10": {"a_b_c_A": [5.262, 4.95, 4.956], "volume_per_cation_site_A3": 32.28, "by_element": {"Si": {"coordination": 3.9, "bond_A": 1.689, "bader_charge_e": 3.26}, "Hf": {"coordination": 6.1, "bond_A": 2.112, "bader_charge_e": 2.72}, "O": {"coordination": 2.9, "bond_A": 2.075, "bader_charge_e": -1.37}}, "mean_anion_shifts_from_fluorite_A": {"tetragonal_along_a": 0.369, "polar_along_c": 0.619, "antipolar_along_c": 0.619}}, "gap_eV": {"r²SCAN+rVV10": 4.64, "HSE06": 5.68}}}}, "easiest_uniform_route": {"r²SCAN+rVV10": "by the tetragonal structure", "PBEsol": "by the tetragonal structure", "LDA": "by the tetragonal structure", "HSE06": "with the layers changing roles", "note": "r²SCAN+rVV10 counts the second band with the layers changing roles. The other methods have only the first bands."}, "lowest_free_path_found": {"search": "PET-MAD relaxed 14 paths, towards 3 reversed states. The one that was kept, by its r²SCAN+rVV10 top, began as the route by the tetragonal structure, taken as a moving front. It has 2 high summits in PET-MAD, of which r²SCAN+rVV10 refined 2. No path began from the second, lower band with the layers changing roles, which might have led to a lower one.", "barrier_meV_per_formula_unit": {"r²SCAN+rVV10": 31.7, "r²SCAN": 28.8, "PBEsol": 34.4, "LDA": 35.0, "HSE06": 26.2}, "r²SCAN+rVV10": {"barrier_eV_per_cell": 1.01, "barrier_over_the_lowest_uniform_one": 0.84, "rows_of_oxygen_at_the_top": {"under a fifth of the way": 0, "on their way": 8, "over four fifths of the way": 0}}, "top": {"r²SCAN+rVV10": {"a_b_c_A": [5.213, 5.04, 5.047], "volume_per_cation_site_A3": 33.16, "by_element": {"Si": {"coordination": 4.0, "bond_A": 1.67, "bader_charge_e": 3.31}, "Hf": {"coordination": 6.3, "bond_A": 2.119, "bader_charge_e": 2.74}, "O": {"coordination": 3.0, "bond_A": 2.091, "bader_charge_e": -1.38}}, "mean_anion_shifts_from_fluorite_A": {"tetragonal_along_a": 0.319, "polar_along_c": -0.093, "antipolar_along_c": -0.078}}, "gap_eV": {"r²SCAN+rVV10": 5.2, "HSE06": 6.37}}}, "changes": {"from": "HfO2, stress-free", "the barrier to uniform reversal by the tetragonal structure, in meV per formula unit": {"r²SCAN+rVV10": -47.8, "PBEsol": -39.6, "LDA": -36.7, "HSE06": -47.8, "methods_agree_on_the_sign": "yes among these, but there is no value in r²SCAN"}, "the barrier to uniform reversal with the layers changing roles, in meV per formula unit": {"r²SCAN+rVV10": -29.4, "PBEsol": -27.6, "LDA": -32.1, "HSE06": -23.2, "methods_agree_on_the_sign": "yes"}, "the barrier to uniform reversal across the cation planes, in meV per formula unit": {"r²SCAN+rVV10": 12.4, "r²SCAN": 10.7, "PBEsol": 6.1, "LDA": 3.9, "HSE06": 9.3, "methods_agree_on_the_sign": "yes"}, "the barrier on the lowest free path found, in meV per formula unit": {"methods_agree_on_the_sign": "yes", "note": "The two paths lead to different reversed states, by different routes, which the methods can rank differently."}, "the polarisation that reverses by the tetragonal structure, in μC/cm²": {"r²SCAN+rVV10": -5.0, "r²SCAN": -5.8, "PBEsol": -5.0, "LDA": -4.6, "methods_agree_on_the_sign": "yes"}, "the polarisation that reverses across the cation planes, in μC/cm²": {"r²SCAN+rVV10": 5.1, "r²SCAN": 5.6, "PBEsol": 5.2, "LDA": 4.7, "methods_agree_on_the_sign": "yes"}}, "r²SCAN+rVV10_structure_at_the_top_by_the_tetragonal_structure": {"cell_A": [[10.432, 0.0, 0.0], [0.0, 10.085, 0.0], [0.0, 0.0, 10.085]], "fractional_positions": {"Si": "0.9992 0.9989 0.0173", "Hf": "0.9908 0.0038 0.5252; 0.0063 0.2438 0.2657; 0.0039 0.2404 0.7828; 0.9973 0.5012 0.0204; 0.9922 0.5032 0.5247; 0.9985 0.7549 0.2618; 0.0037 0.7543 0.7771; 0.2598 0.0093 0.2786; 0.2613 0.9981 0.7737; 0.2500 0.2512 0.0292; 0.2348 0.2463 0.5298; 0.2486 0.5068 0.2746; 0.2517 0.5021 0.7761; 0.2475 0.7535 0.0207; 0.2353 0.7470 0.5206; 0.4946 0.0030 0.0262; 0.4949 0.0036 0.5242; 0.5068 0.2518 0.2810; 0.5009 0.2509 0.7723; 0.4918 0.5033 0.0271; 0.4910 0.5035 0.5254; 0.5063 0.7442 0.2802; 0.5054 0.7449 0.7726; 0.7591 0.9948 0.2713; 0.7531 0.0080 0.7760; 0.7361 0.2478 0.0188; 0.7448 0.2466 0.5217; 0.7634 0.4968 0.2747; 0.7585 0.5078 0.7750; 0.7351 0.7422 0.0277; 0.7444 0.7465 0.5268", "O": "0.1632 0.1452 0.1705; 0.1027 0.1189 0.4073; 0.1426 0.1194 0.6643; 0.0894 0.1030 0.9248; 0.0962 0.3778 0.1340; 0.1599 0.3626 0.3810; 0.0822 0.3598 0.6311; 0.1566 0.3525 0.8783; 0.1460 0.6388 0.1498; 0.0980 0.6202 0.3955; 0.1440 0.6174 0.6475; 0.1024 0.6140 0.8957; 0.0778 0.8864 0.1075; 0.1591 0.8610 0.3668; 0.0866 0.8618 0.6230; 0.1677 0.8487 0.8623; 0.4067 0.1382 0.1483; 0.3549 0.1389 0.4030; 0.3948 0.1291 0.6509; 0.3472 0.1287 0.9011; 0.3404 0.3966 0.1314; 0.4094 0.3951 0.3779; 0.3361 0.3851 0.6336; 0.4045 0.3840 0.8853; 0.3969 0.6417 0.1436; 0.3508 0.6372 0.3950; 0.3931 0.6319 0.6472; 0.3522 0.6297 0.8967; 0.3316 0.9009 0.1236; 0.4125 0.8932 0.3752; 0.3380 0.8873 0.6243; 0.4126 0.8847 0.8808; 0.6573 0.1077 0.1385; 0.6044 0.1168 0.3941; 0.6463 0.1163 0.6432; 0.5968 0.1207 0.8932; 0.5888 0.3576 0.1279; 0.6605 0.3622 0.3788; 0.5843 0.3590 0.6254; 0.6553 0.3701 0.8795; 0.6447 0.6079 0.1481; 0.6036 0.6166 0.4003; 0.6445 0.6180 0.6481; 0.6019 0.6202 0.8977; 0.5846 0.8580 0.1315; 0.6597 0.8634 0.3845; 0.5892 0.8629 0.6323; 0.6639 0.8675 0.8853; 0.9197 0.0937 0.1275; 0.8533 0.1376 0.3822; 0.8949 0.1369 0.6396; 0.8425 0.1539 0.8799; 0.8475 0.3574 0.1412; 0.9133 0.3881 0.3805; 0.8313 0.3937 0.6262; 0.9089 0.3973 0.8771; 0.8966 0.6116 0.1474; 0.8509 0.6361 0.3935; 0.8965 0.6351 0.6463; 0.8537 0.6485 0.8930; 0.8358 0.8508 0.1538; 0.9100 0.8899 0.3847; 0.8413 0.8848 0.6416; 0.9224 0.9127 0.8973"}}, "notes_on_the_results": {"doubts": ["In r²SCAN the band by the tetragonal structure settled on another way than in r²SCAN+rVV10, so its top (40.5 meV per formula unit) isn't counted as this route's barrier."]}, "run_times": ["tighter r²SCAN+rVV10 relaxations of the phases in our DFT code, 5 runs (96 atoms): 75 to 386 s each on 8 vCPUs (AMD EPYC, Intel Xeon).", "one route's r²SCAN+rVV10 relaxations and elastic bands in our DFT code, with starts and steps from PET-MAD, 3 runs (96 atoms): 1,125 to 1,354 s each on 4 vCPUs (AMD EPYC).", "a search for paths with PET-MAD, and its r²SCAN+rVV10 saddles in our DFT code (96 atoms): 858 s on 8 vCPUs (AMD EPYC).", "a search for paths with PET-MAD, and its r²SCAN+rVV10 saddles in our DFT code (96 atoms): 910 s on 16 vCPUs (AMD EPYC).", "r²SCAN+rVV10 single points in our DFT code, with a search for lower electronic states and Bader charges (96 atoms): 1,404 s on 8 vCPUs (AMD EPYC).", "the phases, bands and saddle relaxed again in r²SCAN, in our DFT code, with steps from PET-MAD (96 atoms): 3,344 s on 4 vCPUs (AMD EPYC).", "tighter r²SCAN relaxations of the phases in our DFT code (96 atoms): 273 s on 8 vCPUs (AMD EPYC).", "r²SCAN single points in our DFT code, with a search for lower electronic states (96 atoms): 654 s on 8 vCPUs (AMD EPYC).", "the phases, bands and saddle relaxed again in PBEsol, in our DFT code, with steps from PET-MAD (96 atoms): 2,053 s on 4 vCPUs (AMD EPYC).", "tighter PBEsol relaxations of the phases in our DFT code (96 atoms): 214 s on 8 vCPUs (AMD EPYC).", "PBEsol single points in our DFT code, with a search for lower electronic states (96 atoms): 152 s on 8 vCPUs (AMD EPYC).", "the phases, bands and saddle relaxed again in LDA, in our DFT code, with steps from PET-MAD (96 atoms): 2,670 s on 4 vCPUs (AMD EPYC).", "tighter LDA relaxations of the phases in our DFT code (96 atoms): 1,725 s on 8 vCPUs (Intel Xeon).", "LDA single points in our DFT code, with a search for lower electronic states (96 atoms): 142 s on 8 vCPUs (AMD EPYC).", "HSE06 single points in our DFT code, with a search for lower electronic states (96 atoms): 78 s on one H200.", "r²SCAN+rVV10 single points in our DFT code, with a search for lower electronic states and Berry phases (96 atoms): 1,645 s on 8 vCPUs (AMD EPYC).", "r²SCAN single points in our DFT code, with a search for lower electronic states and Berry phases (96 atoms): 1,716 s on 8 vCPUs (AMD EPYC).", "PBEsol single points in our DFT code, with a search for lower electronic states and Berry phases (96 atoms): 454 s on 8 vCPUs (AMD EPYC).", "LDA single points in our DFT code, with a search for lower electronic states and Berry phases (96 atoms): 530 s on 8 vCPUs (AMD EPYC).", "one route's r²SCAN+rVV10 relaxations and elastic bands in our DFT code, with starts and steps from PET-MAD (96 atoms): 1,256 s on 8 vCPUs (Intel Xeon).", "r²SCAN+rVV10 single points in our DFT code, with a search for lower electronic states (96 atoms): 117 s on 16 vCPUs (AMD EPYC).", "HSE06 single points in our DFT code, with a search for lower electronic states (96 atoms): 97 s on one H100."]}